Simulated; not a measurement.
{"formula": "PrAlO3", "space_group": "R-3c", "property": "the elastic constants, and the bulk, shear and Young's moduli", "method": {"name": "small strains, starting from the crystal as relaxed in vdW-DF2", "program": "VASP 6.6.1", "run_in": "vdW-DF2", "as_run": ["VASP strained the relaxed crystal, in vdW-DF2."], "in_general": "The cell is strained slightly along each independent direction, its atoms are relaxed, and the elastic constants are read from the stresses, in the ground state's own method and magnetic order. The moduli are Hill's means for a dense polycrystal at 0 K. They say how a perfect crystal gives at first, and nothing of when it yields or breaks. Our DFT code, VASP or ABINIT gives the forces and stresses, and our own scripts fit the constants to them. Outside our DFT code they also relax the atoms, and they correct VASP's stress for its cutoff.", "caveats": ["Our PAW files hold the 4f electrons of Pr in the core, as those of a trivalent ion, so its 4f moments and levels are left out unless a method treats that shell by name."]}, "notes": ["VASP strained the relaxed crystal, in vdW-DF2."], "structure": {"cell": {"a": 5.478, "c": 13.28}, "sites": [["Pr", "6a", 0, 0, 0.25], ["Al", "6b", 0, 0, 0], ["O", "18e", 0.4535, 0, 0.25]], "relaxed_in": "vdW-DF2", "starting_structure": "a calculated one from the Materials Project"}, "values": {"bulk_modulus_in_GPa": 173, "shear_modulus_in_GPa": 111, "Young's_modulus_in_GPa": 274}, "notes_on_the_results": {"notes": ["Elastic constants in GPa (atoms relaxed under strains of about 1%, x along a and y in the plane of a and b): C₁₁ = 330, C₁₂ = 109, C₁₃ = 78.4, C₃₃ = 372, C₄₄ = 105, C₁₄ = 29.5.", "A polycrystal, by Hill's mean: bulk modulus 173 GPa, shear modulus 111 GPa, Young's modulus 274 GPa, Poisson's ratio 0.24."]}, "run_times": {"this_calculation": ["The learned potential PET-OMat, finite-difference Hessian to precondition DFT's relaxation, 5 runs (10 atoms): 11 to 13 s each on 4 vCPUs (AMD EPYC), summing to 60 s.", "VASP, vdW-DF2 relaxation in a fixed cell for the elastic constants, 5 runs (10 atoms, 196 k-points): from 1.8 min (2 steps) to 5.5 min (5 steps) on 16 vCPUs (AMD EPYC), summing to 16 min.", "Together these used 4.3 vCPU-hours."]}}